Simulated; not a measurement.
{"formula": "CsRb3Zn2F9", "space_group": "P-3m1", "property": "relaxed structure and formation energy", "method": {"name": "r²SCAN", "program": "dft", "known_error": "On oxides and halides in our tests, it missed measured formation enthalpies by 0.07 eV per atom and volumes by 1% on average. Its competing phases and elements may have used any of our builds. Put on one zero, their energies agreed within 0.13 meV per atom in nine of ten, but about one magnetic run in fifty ended in another state."}, "notes": ["A learned potential took the relaxation's first steps, and DFT finished it. No distortion of lower symmetry was looked for, except any that an order of spins or orbitals brings, so the crystal may be unstable against one.", "The hull is built from a list of measured and predicted phases of these elements, in the same method. Most of those were relaxed by a learned potential and then loosely by DFT, which in a few left the potential's cell as it was.", "The states at the Fermi level are averaged over about 0.1 eV.", "A label such as Rb1 counts that element's sites, in the structure's order.", "The formation energy is relative to bcc Cs, bcc Rb, hcp Zn and F₂ molecules.", "Our list of phases has no other structure of this formula, so none was compared.", "Without a U, r²SCAN can turn an insulating oxide or halide with moments into a metal.", "r²SCAN can give a metal moments that are too large, or that the real one lacks, and can choose the wrong order."], "caution": "Some of these results are doubtful; see the notes after them.", "values": {"formation_energy_eV_per_atom": -2.652, "energy_above_hull_meV_per_atom": 40, "cohesive_energy_eV_per_atom": 3.57, "band_gap_eV": 0.0, "states_at_fermi_level_per_eV_per_atom": 0.29, "unenhanced_sommerfeld_coefficient_mJ_per_K2_per_mol_of_atoms": 0.68, "density_g_per_cm3": 4.23, "volume_Å3_per_atom": 18.1, "magnetic_order": "ferromagnetic", "kind_of_order_is_decided_in_this_method": false, "net_moment_μB_per_formula_unit": 1.0, "dimensions_of_bonding": 3, "is_polar": false, "nearest_neighbours_Å": {"Zn–F": 1.92, "Rb–F": 2.86, "Cs–F": 2.87}, "neighbours": {"Cs": "6 F at 2.87 Å", "Rb1": "12 F (6 at 2.90 and 6 at 2.95 Å) [RbF₁₂ cuboctahedron]", "Rb2": "9 F (3 at 2.86 and 6 at 2.95 Å)", "Zn": "6 F (3 at 1.92 and 3 at 2.09 Å) [ZnF₆ octahedron]", "F1": "2 Zn at 2.09 Å (180° apart) and 4 Rb (2 at 2.86 and 2 at 2.95 Å)", "F2": "1 Zn at 1.92 Å, 1 Cs at 2.87 Å and 3 Rb (1 at 2.90 and 2 at 2.95 Å)"}, "shortest_distances_of_other_pairs_Å": {"Rb–Zn": 3.51}, "lowest_mixture_of_other_formulas": [{"formula": "CsRbZnF5", "space_group": "Pmmm", "share_of_atoms": 0.533, "formation_energy_eV_per_atom": -2.549, "structure_is_by_analogy": true}, {"formula": "Rb2ZnF4", "space_group": "I4/mmm", "share_of_atoms": 0.467, "formation_energy_eV_per_atom": -2.856, "structure_is_from": "the Materials Project"}], "energy_above_that_mixture_meV_per_atom": 40}, "structure": {"cell": {"a": 5.9, "c": 9.005}, "sites": [["Cs", "1a", 0, 0, 0], ["Rb", "1b", 0, 0, 0.5], ["Rb", "2d", "1/3", "2/3", 0.2444], ["Zn", "2d", "1/3", "2/3", 0.6337], ["F", "3f", 0.5, 0, 0.5], ["F", "6i", 0.1764, 0.8236, 0.7519]], "relaxed_in": "r²SCAN", "before_relaxation": {"source": "a calculated one from the Alexandria database", "space_group": "P-3m1", "cell": {"a": 6.054, "c": 9.023}, "sites": [["Cs", "1a", 0, 0, 0], ["Rb", "1b", 0, 0, 0.5], ["Rb", "2d", "1/3", "2/3", 0.2424], ["Zn", "2d", "1/3", "2/3", 0.6371], ["F", "3f", 0.5, 0, 0.5], ["F", "6i", 0.177, 0.823, 0.7568]]}}, "notes_on_the_results": {"notes": ["Through its 6 F, Zn shares corners with 3 Zn (Zn–F–Zn 180°). That count leaves out Cs and Rb.", "The magnetic order is undecided, since the lowest states are too close to rank with confidence.", "The Zn ions lie on a symmetry axis and, by a rough count from the net moment, may have their d level partly filled. Uniform strains that split it led to no clearly lower state, but no run started from a Jahn–Teller distortion that alternates from ion to ion. So r²SCAN could have missed a gap that needs such a distortion, or an order of the orbitals or charges.", "Its Fermi level lies about 0.2 eV below a gap of about 5.3 eV, with 1 hole between them for every 15 atoms."]}, "run_times": {"relaxation_and_ground_state": ["The learned potential PET-MAD, first guess at the structure, which DFT may not use (15 atoms): 16 s on 4 vCPUs (Intel Xeon).", "r²SCAN single point, 6 runs (15 atoms): from 6 s (36 k-points, spin-polarised) to 44 s (100 k-points, spin-polarised, light settings) on 4 vCPUs, summing to 1.9 min.", "r²SCAN single point, 12 runs (spin-polarised): from 5 s (15 atoms, 75 k-points, light settings) to 35 s (30 atoms, 72 k-points, light settings) on 16 vCPUs (Intel Xeon), summing to 3.8 min.", "r²SCAN relaxation (15 atoms, 240 k-points, spin-polarised, 5 steps): 23 s on 16 vCPUs (Intel Xeon).", "r²SCAN single point with band energies, 2 runs (15 atoms, 450 k-points, spin-polarised): 19 s (bands at 7 k-points) and 29 s (bands at 117 k-points) on 16 vCPUs (Intel Xeon).", "Together these used 89 vCPU-minutes."]}}